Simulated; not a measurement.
{"formula": "TaCuSi", "space_group": "Pnma", "property": "plasma frequency and Fermi velocity", "method": {"name": "r²SCAN", "program": "The DFT code and BoltzTraP2 26.3.1", "known_error": "In our tests on 28 metals, its plasma frequencies missed the measured ones by 13% in the median and were mostly too high, most of all in the magnets Fe and FeSn, at 1.7 and 2.6 times the measured."}, "notes": ["BoltzTraP2 interpolated the bands from 10475 irreducible k-points. The sums over the Fermi surface are at 300 K, without spin–orbit coupling. The plasma frequency is Drude's, unscreened. All electrons are taken to have one mean free path λ, which isn't calculated. Correlations that make electrons heavier are left out."], "structure": {"cell": {"a": 6.237, "b": 3.677, "c": 7.202}, "sites": [["Ta", "4c", 0.0153, 0.25, 0.1689], ["Cu", "4c", 0.1575, 0.25, 0.5726], ["Si", "4c", 0.2822, 0.25, 0.8808]], "relaxed_in": "r²SCAN", "starting_structure": "a calculated one from the Open Quantum Materials Database"}, "values": {"plasma_frequency_eV": 2.16, "rms_fermi_velocity_1e5_m_per_s": 5.38, "resistivity_times_mean_free_path_1e-16_ohm_m2": 58.7, "lowest_plasma_frequency_eV": 2.04, "highest_plasma_frequency_eV": 2.34, "resistivity_times_mean_free_path_along_best_axis_1e-16_ohm_m2": 52.0, "resistivity_times_mean_free_path_along_worst_axis_1e-16_ohm_m2": 64.3}, "ground_state": {"method": "r²SCAN", "program": "dft", "energy_above_hull_meV_per_atom": 15, "magnetic_order": "none"}, "notes_on_the_results": {"notes": ["The plasma frequency is 2.34 eV along a, 2.10 along c and 2.04 along b, with a root mean square of 2.16. On their own k-mesh, these sums have 0.085 states per eV and atom at the Fermi level.", "The resistivity times λ is 52.0 × 10⁻¹⁶ Ω m² along a, 61.3 along b and 64.3 along c, with a harmonic mean of 58.7."]}, "run_times": {"this_property": ["r²SCAN single point with band energies, 23 runs (12 atoms, 280 k-points): from 11 s (bands at 216 k-points) to 29 s (bands at 1,163 k-points) on 16 vCPUs (AMD EPYC), summing to 8.0 min.", "BoltzTraP2, band interpolation and Boltzmann transport, 4 runs (12 atoms, 5 bands): from 4 s (90 irreducible k-points) to 15 s (1,400 irreducible k-points) on 4 vCPUs (AMD EPYC), summing to 29 s.", "BoltzTraP2, band interpolation and Boltzmann transport, 2 runs (12 atoms, 5 bands): 50 s (3,762 irreducible k-points) and 8.4 min (10,475 irreducible k-points) on 32 vCPUs (AMD EPYC).", "Together these used 7.1 vCPU-hours."]}}